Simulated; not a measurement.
{"property": "hyperfine couplings of a paramagnetic defect, as ESR and ENDOR would see them", "host": "α-quartz SiO₂", "formula": "SiO2", "defect": "As on a site of Si next to F on a site of O", "symbol": "As_Si–F_O", "charge": 1, "spin_S": "1/2", "method": "Every coupling is calculated by DFT, and not measured, in the plane-wave PAW program VASP 6.6.1 (a patched build), with the tensors as in Szász, Hornos, Marsman and Gali (Phys. Rev. B 88, 075202). Each is under its method's name: the screened hybrid HSE06; DD-PBE0, an unscreened hybrid with a share of 1/ε∞ = 0.417 of exact exchange (with ε∞ from r²SCAN in our DFT code); the meta-GGA r²SCAN; or the GGA PBEsol. With less exact exchange a trapped carrier tends to spread further. The cell has 144 sites, on r²SCAN's lattice from our DFT code, with the Γ point alone, a cutoff of 400 eV and the PAW files As_GW, F, O and Si_GW. The starting structure and the spin came from an earlier search over sites, shapes and spins, in r²SCAN and HSE06 in our DFT code. HSE06 relaxed it at that spin, aiming at forces under 0.05 eV/Å. Each method was then made self-consistent at that one structure and spin, from HSE06's orbitals. The contact term includes VASP's perturbative term for the core's polarisation at F and O, which VASP finds with a GGA's potential in every method. It leaves out the frozen core's polarisation at As and Si. The calculation is scalar-relativistic, with no spin–orbit coupling, and so has no g shift and no orbital term. It has no vibrations either. Nuclear spins, moments and abundances are from EasySpin's table, after Stone (IAEA INDC(NDS)-0658 and 0650).", "lab_check": "For nuclei other than transition-metal guests' own, the method passed its check against 73 measured couplings of 45 centres: HSE06's median error in a coupling's size was 7%, with 65 within 30%. DD-PBE0's was 7%, r²SCAN's 10% and PBEsol's 19%. HSE06's median error in 16 measured quadrupole couplings' sizes was 8%, and 58 of 71 centres had the point group of their source's model. Signs weren't checked, and many of the measured values were read from abstracts or from others' tables. Another 8 measured centres have no finished calculation.", "known_error": "In tests in HSE06 on a few centres, the largest coupling of the atom with the most spin changed by up to 7% in a cell twice as large (5 centres, in SiC, AlN, Si₃N₄ and HfO₂), by up to 3% with a higher cutoff and finer grids (9 centres), and by under 1% when relaxed further (10). In the first two of those tests, weaker couplings changed by up to 11% and 6%. All of those were at the Γ point. For five more centres in smaller cells of InGaZnO₄, In₂O₃ and ZnO, three of them at a mean-value point, the higher cutoff and finer grids changed none by over 4%. In narrower gaps the spin reaches further, and the errors are larger: for Se⁺ in Si, in PBEsol, 512 sites on a mesh changed the nearest Si's coupling by about 20%, and a weaker one by over a factor of two. Each PAW file was tested on a few small radicals or free ions, against all-electron X2C in PySCF in the same functional, with the coupling's operator by our own code. Each isotope below has VASP's error in a for the worst test with s-like spin, and for the worst with pure p or d spin, whose a comes from polarisation alone, where there was such a test. Those errors are percentages of the all-electron HSE06 value, and a positive one lies on the side away from zero. With p or d spin, much of r²SCAN's and PBEsol's difference from HSE06 in a is this error in the core's treatment, so b and the atoms' spins compare the functionals more fairly. The field gradients weren't tested in that way. Quadrupole couplings of B, Zn, Ga, Ge and In may be somewhat off. Searching 61 defects again, with three times the random moves, found a lower state at 7 of their 183 stable charges (4%).", "definitions": "Couplings are for H = S·A·I, with the state's whole spin S, and include the sign of the isotope's magnetic moment. The isotropic part a is the contact term. The axial part b is half of the dipolar principal value of largest size, so an axial tensor has a + 2b along its axis and a − b across it. At g = 2, 28.0 MHz splits a line by 1 mT. Vzz is the electric field gradient's principal value of largest size, and η is |Vxx − Vyy|/|Vzz|. In the methods other than HSE06, b and Vzz are from the principal values whose axes lie nearest to HSE06's. An atom's spin is the net spin, in electrons, of all the space that is nearer to it than to any other atom, so a vacancy's is shared among its neighbours. The parts by angular momentum are those within its PAW sphere, which misses much of a diffuse orbital and can take in some of a neighbour's. Places are in Å from the defect's middle. They and the axes are in the Cartesian frame of the primitive cell below. A small v is a vacancy.", "notes": ["In the search this charge was never the lowest, at any Fermi level in the gap, so it would be seen only out of equilibrium, as after light or irradiation."], "structure_in_HSE06": {"in_words": "One F lies on a 2-fold site of O, with 1 Si at 1.58 Å. One As lies between the sites, with 3 O at 1.69 to 1.72 Å. A 4-fold site of Si is empty, 1.84 Å from the F and 1.13 Å from the As. Those two atoms are 2.97 Å apart.", "atoms_as_element_x_y_z_spin": ["F -1.00 0.65 -1.08 0.00", "As 0.87 -0.59 0.88 0.41", "O 0.34 0.97 1.38 0.14", "Si -2.42 0.25 -1.66 0.00", "O 1.43 -0.51 -0.71 0.14", "O -0.57 -1.50 0.76 0.16"]}, "spin_on_all_atoms_by_element": {"HSE06": {"As": 0.41, "F": 0.0, "O": 0.59, "Si": 0.01}, "DD-PBE0": {"As": 0.43, "F": 0.0, "O": 0.57, "Si": 0.0}, "r²SCAN": {"As": 0.39, "F": 0.0, "O": 0.61, "Si": 0.01}, "PBEsol": {"As": 0.36, "F": 0.0, "O": 0.63, "Si": 0.01}}, "isotopes": {"⁷⁵As": {"I": "3/2", "γ/2π_MHz/T": 7.315, "Q_barn": 0.314, "natural_abundance_percent": 100.0, "tests_on_radicals": {"with s-like spin": {"all_electron_a_in_HSE06_MHz": 1127, "VASP's_error_percent": {"HSE06": 2, "r²SCAN": -3, "PBEsol": 3}}, "with pure p spin": {"all_electron_a_in_HSE06_MHz": -25.0, "VASP's_error_percent": {"HSE06": 43, "r²SCAN": 218, "PBEsol": -30}}, "VASP's_error_in_b_in_HSE06_percent": 1}}, "¹⁹F": {"I": "1/2", "γ/2π_MHz/T": 40.078, "natural_abundance_percent": 100.0, "tests_on_radicals": {"with s-like spin": {"all_electron_a_in_HSE06_MHz": 999, "VASP's_error_percent": {"HSE06": -1, "r²SCAN": 7, "PBEsol": 0}}, "with pure p spin": {"all_electron_a_in_HSE06_MHz": 153, "VASP's_error_percent": {"HSE06": 32, "r²SCAN": 205, "PBEsol": 59}}, "VASP's_error_in_b_in_HSE06_percent": 1}}, "¹⁷O": {"I": "5/2", "γ/2π_MHz/T": -5.774, "Q_barn": -0.0256, "natural_abundance_percent": 0.038, "tests_on_radicals": {"with s-like spin": {"all_electron_a_in_HSE06_MHz": -275, "VASP's_error_percent": {"HSE06": 3, "r²SCAN": 15, "PBEsol": 6}}, "with pure p spin": {"all_electron_a_in_HSE06_MHz": -58.8, "VASP's_error_percent": {"HSE06": 5, "r²SCAN": 69, "PBEsol": 19}}, "VASP's_error_in_b_in_HSE06_percent": 2}}, "²⁹Si": {"I": "1/2", "γ/2π_MHz/T": -8.465, "natural_abundance_percent": 4.6832, "tests_on_radicals": {"with s-like spin": {"all_electron_a_in_HSE06_MHz": -416, "VASP's_error_percent": {"HSE06": 1, "r²SCAN": -5, "PBEsol": 2}}, "with pure p spin": {"all_electron_a_in_HSE06_MHz": -145, "VASP's_error_percent": {"HSE06": 3, "r²SCAN": -15, "PBEsol": 8}}, "VASP's_error_in_b_in_HSE06_percent": -1}}}, "about_the_shells": "No symmetry was imposed on the runs. The approximate point group has those of the crystal's operations that keep the nearby atoms within 0.07 Å (0.2 Å in a flexible network, if its bonds match), and the main spins and their couplings within 15%, in HSE06 or on a mesh if one was run. Spins and tensors are averaged over it, since the supercell and its k-point often have less symmetry than the defect. Where they split like nuclei by more than that, the group found is too low. A shell is the nuclei of one element that lie about as far from the defect's middle and whose principal values match within about 5% of the largest, by symmetry or by chance. Its values are their mean, and its place, neighbours and axis are those of one of them. Only the defect's own atoms, those with the most spin and the most strongly coupled are given, and none that lies nearly as close to the defect's image in the next cell. The values are for one frozen structure, whose spin can be gathered on fewer atoms than ESR finds. A real centre that hops or tunnels between like distortions shows their average, and one on another of the host's sites may differ.", "approximate_point_group": "C1", "shells": [{"nucleus": "⁷⁵As", "count": 1, "role": "the defect's own and the one with the most spin in HSE06", "place_Å": "0.87 -0.59 0.88", "neighbours": "3 O at 1.69 to 1.72 Å", "spin_on_each_atom": {"HSE06": 0.405, "DD-PBE0": 0.427, "r²SCAN": 0.385, "PBEsol": 0.36}, "spin_in_its_sphere_in_HSE06": {"s": 0.143, "p": 0.15, "d": 0.008}, "isotropic_a_MHz": {"HSE06": 3408, "DD-PBE0": 3553, "r²SCAN": 3265, "PBEsol": 3130}, "axial_b_MHz": {"HSE06": 136, "DD-PBE0": 153, "r²SCAN": 124, "PBEsol": 104}, "principal_values_in_HSE06_MHz": [3679, 3274, 3270], "axis_of_b_in_HSE06": "0.67 -0.41 0.61", "quadrupole_coupling_eQVzz/h_MHz": {"HSE06": -34.3, "DD-PBE0": -31.5, "r²SCAN": -42.1, "PBEsol": -39.8}, "η_in_HSE06": 0.89}, {"nucleus": "¹⁹F", "count": 1, "role": "the defect's own", "place_Å": "-1.00 0.65 -1.08", "from_the_nearest_atom_with_the_most_spin_Å": 2.97, "neighbours": "1 Si at 1.58 Å", "spin_on_each_atom": {"HSE06": 0.001, "DD-PBE0": 0.001, "r²SCAN": 0.001, "PBEsol": 0.002}, "isotropic_a_MHz": {"HSE06": 9.47, "DD-PBE0": 6.5, "r²SCAN": 12.7, "PBEsol": 15.4}, "core's_part_of_a_in_HSE06_MHz": -0.52, "axial_b_MHz": {"HSE06": 2.4, "DD-PBE0": 2.04, "r²SCAN": 2.83, "PBEsol": 3.36}, "principal_values_in_HSE06_MHz": [14.3, 7.08, 7.05], "axis_of_b_in_HSE06": "0.63 -0.51 0.59"}, {"nucleus": "¹⁷O", "count": 1, "place_Å": "2.72 -0.89 2.66", "from_the_nearest_atom_with_the_most_spin_Å": 2.59, "neighbours": "2 Si at 1.64 Å", "spin_on_each_atom": {"HSE06": 0.115, "DD-PBE0": 0.11, "r²SCAN": 0.12, "PBEsol": 0.122}, "spin_in_its_sphere_in_HSE06": {"s": 0.01, "p": 0.087}, "isotropic_a_MHz": {"HSE06": -81.4, "DD-PBE0": -87.6, "r²SCAN": -87.4, "PBEsol": -70.7}, "core's_part_of_a_in_HSE06_MHz": 13.5, "axial_b_MHz": {"HSE06": -17.8, "DD-PBE0": -17.2, "r²SCAN": -19.1, "PBEsol": -18.3}, "principal_values_in_HSE06_MHz": [-117, -63.7, -63.5], "axis_of_b_in_HSE06": "0.74 -0.12 0.66", "quadrupole_coupling_eQVzz/h_MHz": {"HSE06": -4.68, "DD-PBE0": -4.83, "r²SCAN": -4.41, "PBEsol": -4.34}, "η_in_HSE06": 0.91}, {"nucleus": "¹⁷O", "count": 1, "place_Å": "1.43 -0.51 -0.72", "from_the_nearest_atom_with_the_most_spin_Å": 1.69, "neighbours": "1 Si at 1.66 Å and 1 As at 1.69 Å", "spin_on_each_atom": {"HSE06": 0.138, "DD-PBE0": 0.136, "r²SCAN": 0.14, "PBEsol": 0.14}, "spin_in_its_sphere_in_HSE06": {"s": 0.006, "p": 0.121}, "isotropic_a_MHz": {"HSE06": -45.4, "DD-PBE0": -48.7, "r²SCAN": -52.4, "PBEsol": -42.2}, "core's_part_of_a_in_HSE06_MHz": 20.3, "axial_b_MHz": {"HSE06": -26.1, "DD-PBE0": -26.5, "r²SCAN": -26.4, "PBEsol": -24.5}, "principal_values_in_HSE06_MHz": [-97.7, -19.6, -18.9], "axis_of_b_in_HSE06": "0.33 -0.20 0.92", "quadrupole_coupling_eQVzz/h_MHz": {"HSE06": -8.23, "DD-PBE0": -8.5, "r²SCAN": -7.92, "PBEsol": -7.62}, "η_in_HSE06": 0.28}, {"nucleus": "¹⁷O", "count": 1, "place_Å": "-0.57 -1.50 0.76", "from_the_nearest_atom_with_the_most_spin_Å": 1.71, "neighbours": "1 Si at 1.67 Å and 1 As at 1.71 Å", "spin_on_each_atom": {"HSE06": 0.156, "DD-PBE0": 0.155, "r²SCAN": 0.156, "PBEsol": 0.155}, "spin_in_its_sphere_in_HSE06": {"s": 0.004, "p": 0.137}, "isotropic_a_MHz": {"HSE06": -26.7, "DD-PBE0": -28.7, "r²SCAN": -36.6, "PBEsol": -25.7}, "core's_part_of_a_in_HSE06_MHz": 23.6, "axial_b_MHz": {"HSE06": -29.3, "DD-PBE0": -29.9, "r²SCAN": -29.4, "PBEsol": -27.3}, "principal_values_in_HSE06_MHz": [-85.4, 3.01, 2.27], "axis_of_b_in_HSE06": "0.90 0.07 0.44", "quadrupole_coupling_eQVzz/h_MHz": {"HSE06": -7.92, "DD-PBE0": -8.19, "r²SCAN": -7.64, "PBEsol": -7.34}, "η_in_HSE06": 0.51}, {"nucleus": "¹⁷O", "count": 1, "place_Å": "0.34 0.97 1.38", "from_the_nearest_atom_with_the_most_spin_Å": 1.72, "neighbours": "1 Si at 1.66 Å and 1 As at 1.72 Å", "spin_on_each_atom": {"HSE06": 0.137, "DD-PBE0": 0.136, "r²SCAN": 0.137, "PBEsol": 0.137}, "spin_in_its_sphere_in_HSE06": {"s": 0.004, "p": 0.121}, "isotropic_a_MHz": {"HSE06": -21.4, "DD-PBE0": -22.9, "r²SCAN": -30.1, "PBEsol": -21.6}, "core's_part_of_a_in_HSE06_MHz": 20.7, "axial_b_MHz": {"HSE06": -26.1, "DD-PBE0": -26.6, "r²SCAN": -26.0, "PBEsol": -24.3}, "principal_values_in_HSE06_MHz": [-73.6, 4.93, 4.3], "axis_of_b_in_HSE06": "-0.63 0.75 -0.20", "quadrupole_coupling_eQVzz/h_MHz": {"HSE06": -7.7, "DD-PBE0": -8.01, "r²SCAN": -7.39, "PBEsol": -7.05}, "η_in_HSE06": 0.5}, {"nucleus": "¹⁷O", "count": 1, "place_Å": "2.65 -3.12 1.35", "from_the_nearest_atom_with_the_most_spin_Å": 3.13, "neighbours": "2 Si at 1.61 to 1.63 Å", "spin_on_each_atom": {"HSE06": 0.012, "DD-PBE0": 0.012, "r²SCAN": 0.013, "PBEsol": 0.014}, "spin_in_its_sphere_in_HSE06": {"s": 0.001, "p": 0.006}, "isotropic_a_MHz": {"HSE06": -4.38, "DD-PBE0": -4.6, "r²SCAN": -5.24, "PBEsol": -4.05}, "core's_part_of_a_in_HSE06_MHz": 1.02, "axial_b_MHz": {"HSE06": -1.6, "DD-PBE0": -1.54, "r²SCAN": -1.79, "PBEsol": -1.77}, "principal_values_in_HSE06_MHz": [-7.58, -2.85, -2.73], "axis_of_b_in_HSE06": "-0.65 0.72 -0.22", "quadrupole_coupling_eQVzz/h_MHz": {"HSE06": -5.21, "DD-PBE0": -5.29, "r²SCAN": -4.97, "PBEsol": -4.93}, "η_in_HSE06": 0.28}, {"nucleus": "²⁹Si", "count": 1, "place_Å": "-1.45 -2.13 2.03", "from_the_nearest_atom_with_the_most_spin_Å": 3.02, "neighbours": "4 O at 1.59 to 1.67 Å", "spin_on_each_atom": {"HSE06": 0.001, "DD-PBE0": 0.0, "r²SCAN": 0.0, "PBEsol": 0.001}, "spin_in_its_sphere_in_HSE06": {"s": -0.001, "p": -0.001, "d": 0.001}, "isotropic_a_MHz": {"HSE06": 5.32, "DD-PBE0": 5.95, "r²SCAN": 5.88, "PBEsol": 4.6}, "axial_b_MHz": {"HSE06": 0.31, "DD-PBE0": 0.29, "r²SCAN": 0.29, "PBEsol": 0.33}, "principal_values_in_HSE06_MHz": [5.94, 5.19, 4.81], "axis_of_b_in_HSE06": "-0.24 0.87 0.44"}], "agreement_between_methods": {"about": "Each is against HSE06. The overlap is 1 − Σ|s − s′|/Σ(|s| + |s′|) over all atoms, and is 1 where their spins are the same. The counts and the mean are over the shells above that have a principal value of 5 MHz or more in HSE06, and the mean is of the changes' sizes, in the principal value whose axis lies nearest to that of HSE06's largest.", "DD-PBE0": {"overlap_of_the_atoms'_spins": 0.98, "shells_with_the_same_sign_of_a": "8 of 8", "same_strongest_shell": true, "mean_change_in_the_largest_principal_value_percent": 7}, "r²SCAN": {"overlap_of_the_atoms'_spins": 0.98, "shells_with_the_same_sign_of_a": "8 of 8", "same_strongest_shell": true, "mean_change_in_the_largest_principal_value_percent": 12}, "PBEsol": {"overlap_of_the_atoms'_spins": 0.95, "shells_with_the_same_sign_of_a": "8 of 8", "same_strongest_shell": true, "mean_change_in_the_largest_principal_value_percent": 13}}, "host_crystal": {"space_group": "P3_221", "primitive_cell_Å": ["4.9192 0.0000 0.0000", "-2.4596 4.2602 0.0000", "0.0000 0.0000 5.4160"], "supercell_matrix": [[-2, 1, 0], [-2, -3, 0], [2, 1, 2]], "nearest_image_Å": 13}, "run_times": ["a rough start in PBEsol or PBEsol+U, an HSE06 relaxation, and the couplings in HSE06 and then in the three other methods, in VASP (144 atoms): 4,120 s on 16 vCPUs (Intel Xeon)."]}